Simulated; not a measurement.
{"formula": "Al5O3N3", "space_group": "Pmm2", "property": "surface energy and band edges", "of": {"face": "(0 1 1)", "terminations": ["half a plane of N, with Al at 1.00 Å beneath it as cut", "half a plane of N, with Al2O at 0.36 Å beneath it as cut"]}, "method": {"name": "r²SCAN on a slab", "program": "dft"}, "notes": ["The cut leaves half of one plane on each side, and a face that ends in a whole plane can have very different values.", "The cut breaks 9.6 Al–N (1.89 to 1.91 Å) and 3.2 Al–O (1.78 Å) bonds per nm², for the two new faces together.", "The slab's two sides differ, so its energy and stress are their means, and any pair of numbers is in the order of the terminations.", "The slab is bare and stoichiometric. A learned potential (PET-OMat) chose its cut.", "The remaining notes are on the crystal's structure and ground state.", "The gap in r²SCAN is typically 20 to 30% too narrow, by our tests."], "caution": "Some of these results are doubtful; see the notes after them.", "structure": {"cell": {"a": 3.059, "b": 9.286, "c": 4.369}, "sites": [["Al", "1a", 0, 0, 0], ["Al", "2g", 0, 0.3354, 0.0098], ["Al", "2h", 0.5, 0.1653, 0.5042], ["O", "1b", 0, 0.5, 0.8452], ["O", "2h", 0.5, 0.3075, 0.2291], ["N", "1c", 0.5, 0, 0.2529], ["N", "2g", 0, 0.1696, 0.7497]], "relaxed_in": "r²SCAN", "starting_structure": "a calculated one from the Alexandria database", "slab": {"atoms": 110, "thickness_A": 19.8, "surface_cell": {"a": 6.12, "b": 10.26, "gamma": 90.0}}}, "values": {"mean_surface_energy_J_per_m2": null, "ionisation_energy_eV": null, "electron_affinity_eV": null}, "ground_state": {"method": "r²SCAN", "program": "dft", "energy_above_hull_meV_per_atom": 117, "magnetic_order": "none"}, "notes_on_the_results": {"notes": ["As cut, the slab has an electric field inside, from a polar cut or from charge that passes between its sides, and it wasn't relaxed. Another termination of this face needn't have one. Such a field tilts a slab's levels, and makes its energy depend on its thickness. So its figures are unreliable, and none is given as a value."], "on_the_method": {"known_error": "None applies, since it gives no value."}}, "run_times": {"this_property": ["The learned potential PET-OMat, first guess at the structure, which DFT may not use (11 atoms): 10 s on 4 vCPUs (Intel Xeon).", "The learned potential PET-OMat, screening and relaxations of candidate slabs, 5 runs (at most 128 atoms): from 49 s (1 face) to 13 min (13 faces) on 16 vCPUs, summing to 21 min.", "r²SCAN single point, 20 runs: from 14 s (33 atoms, 35 k-points, cell with vacuum) to 6.3 min (110 atoms, 54 k-points, cell with vacuum) on 16 vCPUs, summing to 31 min.", "r²SCAN single point, 9 runs: from 8 s (11 atoms, 120 k-points) to 39 s (22 atoms, 96 k-points) on 4 vCPUs (Intel Xeon), summing to 2.9 min.", "r²SCAN single point, 2 runs: 31 s (11 atoms, 1,716 k-points) and 73 s (22 atoms, 945 k-points) on 4 vCPUs (AMD EPYC).", "r²SCAN relaxation in a fixed cell, 2 runs (24 k-points, cell with vacuum): 12 s (22 atoms, 5 steps) and 13 s (33 atoms, 3 steps) on 16 vCPUs (Intel Xeon).", "r²SCAN single point with band energies (33 atoms, 35 k-points, bands at 44 k-points, cell with vacuum): 12 s on 16 vCPUs (AMD EPYC).", "r²SCAN single point with band energies, 2 runs (11 atoms, bands at 1 k-point): 6 s (36 k-points) and 7 s (64 k-points) on 4 vCPUs (Intel Xeon).", "HSE06 single point, 2 runs: 10 s (11 atoms, 36 k-points) and 26 s (22 atoms, 12 k-points, cell with vacuum) on 16 vCPUs (Intel Xeon).", "Together these used 15 vCPU-hours.", "These runs were for 8 cuts of its faces together."]}}